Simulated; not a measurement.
{"formula": "YCo2In", "space_group": "Pmma", "property": "phonon-limited electrical resistivity", "method": {"name": "Harmonic phonons and their coupling to each spin's electrons by linear response in PBEsol, without spin–orbit coupling, and then the Boltzmann equation with the spins held in the ground state's order, whose result our own script scales to the converged plasma energies", "program": "dft", "known_error": "It leaves out magnons and disorder of the spins, and in our tests it gave 0.24 to 0.79 times the measured resistivities of seven magnets that are ordered at 300 K, and Fe's current a polarisation of 21%, against 77% measured in a film (arXiv:2412.20531)."}, "notes": ["The mesh of phonons stands for a supercell 12 Å wide.", "Magnons and disorder of the spins are left out. They add to the resistivity and mix the two spins' currents, the more so the nearer the ordering temperature is, which isn't calculated here.", "A magnet's phonons are interpolated plainly, with no correction from the mesh for the Fermi surface, which can put λ a fifth or more off.", "These numbers are for spins that are held in order, which can itself make directions differ. If the real crystal orders only below 300 K, or not at all, then at 300 K its current isn't polarised, and any disordered moments may scatter more than the phonons do.", "It's in PBEsol since we don't run r²SCAN's linear response on magnets.", "The remaining notes are on the crystal's structure and ground state.", "r²SCAN puts the magnetic metals Cr, Fe and Co too low in energy beside many of their compounds, so one that has been made can seem unstable, most of all where that element is among its competing phases.", "r²SCAN can give a metal moments that are too large, or that the real one lacks, and can choose the wrong order."], "caution": "Some of these results are doubtful; see the notes after them.", "structure": {"cell": {"a": 4.982, "b": 4, "c": 7.289}, "sites": [["Y", "2e", 0.25, 0, 0.2917], ["Co", "2b", 0, 0.5, 0], ["Co", "2e", 0.25, 0, 0.9179], ["In", "2f", 0.25, 0.5, 0.6494]], "relaxed_in": "r²SCAN", "starting_structure": "a calculated one from the Materials Project"}, "values": {"resistivity_300K_microohm_cm": 150, "resistivity_by_axis_300K_microohm_cm": {"a": 130, "b": 120, "c": 260}, "current_weighted_mean_free_path_300K_nm": 1.6, "size_of_the_currents_spin_polarisation_percent": 0, "carriers_by_spin": {"each": {"plasma_energy_eV": 1.8, "states_at_fermi_level_per_eV_per_atom": 0.67, "electron_phonon_coupling_lambda": 1.6, "transport_electron_phonon_coupling": 1.1}}}, "ground_state": {"method": "r²SCAN", "program": "dft", "energy_above_hull_meV_per_atom": 23, "magnetic_order": "antiferromagnetic", "kind_of_order_is_decided_in_this_method": false}, "notes_on_the_results": {"notes": ["The values aren't for the structure given, but for the one to which it relaxes again in PBEsol, where its volume is 5.3% smaller and its cell's proportions change by 3%. The moments within its atoms' spheres are 35% below the ground state's.", "The resistivity that is given without an axis is the inverse of the conductivity's mean over directions, any mean free path is a mean too, and each plasma energy a root mean square. The mean free path is so short that a real crystal's resistivity would begin to saturate.", "The two spins conduct alike along every direction, so the current isn't polarised.", "Any mean free path isn't scaled to the converged plasma energies, and its convergence wasn't checked. With an eighth of the points on the mesh for the Fermi surface, the resistivity differs by up to 11%. For a spin that carries much of the current, the density of states on the mesh for the Fermi surface is 4% above the converged one, so λ is probably about as much too high. The phonons' own mesh wasn't refined. The phonons were calculated directly at none of the wavevectors that would double the magnetic cell, so an instability there could be missed.", "The remaining notes are on the crystal's structure and ground state.", "The magnetic order is undecided, since the lowest states are too close to rank with confidence."]}, "run_times": {"this_property": ["PBEsol single point (16 atoms, 40 k-points, spin-polarised): 15 s on 4 vCPUs (AMD EPYC).", "PBEsol single point (16 atoms, 330 k-points, spin-polarised): 18 s on 16 vCPUs (AMD EPYC).", "PBEsol relaxation (16 atoms, 140 k-points, spin-polarised, 6 steps): 18 s on 16 vCPUs (AMD EPYC).", "PBEsol DFPT electron–phonon coupling with its ground state and Boltzmann resistivity (16 atoms, 243 k-points, 9-point q-mesh, 4,608-point fine k- and q-mesh, spin-polarised): 5.4 h on 60 vCPUs (Intel Xeon).", "Together these used 326 vCPU-hours."]}}